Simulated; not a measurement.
{"formula": "WTe2", "space_group": "R3m", "property": "electric field gradients and quadrupole couplings", "method": {"name": "r²SCAN+rVV10", "program": "dft", "known_error": "In our tests on 74 crystals, 83 quadrupole couplings of various elements lay typically 10% from the measured ones, and within 25% four times in five, though small ones can be far off."}, "notes": ["The gradients are for atoms at rest. Vzz is the tensor's principal value of largest size. A site's number counts its element's sites in the structure's order.", "Spin–orbit coupling is left out, which can move the gradients at and beside W and Te. In our tests it moved some heavy elements' by next to nothing, and Bi's in Bi₂Se₃ by over half.", "We haven't compared a gradient at W with measurement, so the known error doesn't cover it.", "The remaining notes are on the crystal's structure and ground state.", "Without spin–orbit coupling, a narrow gap in r²SCAN+rVV10 of a compound of Sb, Te, Hg or Tl can be too wide as well as too narrow.", "With spin–orbit coupling a gap in r²SCAN+rVV10 is usually too narrow, so it needn't be nearer the real one than the gap without."], "caution": "The crystal's structure or ground state is in some doubt; see the notes after the results.", "structure": {"cell": {"a": 3.543, "c": 21.452}, "sites": [["W", "3a", 0, 0, 0], ["Te", "3a", 0, 0, 0.2496], ["Te", "3a", 0, 0, 0.4172]], "relaxed_in": "r²SCAN+rVV10", "starting_structure": "a calculated one from the Open Quantum Materials Database"}, "values": {"sites": {"W": {"Vzz_1e21_V_per_m2": -19.8, "asymmetry": 0.0}, "Te1": {"Vzz_1e21_V_per_m2": -17.4, "asymmetry": 0.0, "Vzz_axis": "along c"}, "Te2": {"Vzz_1e21_V_per_m2": -16.6, "asymmetry": 0.0, "Vzz_axis": "along c"}}}, "ground_state": {"method": "r²SCAN+rVV10", "program": "dft", "energy_above_hull_meV_per_atom": 35, "magnetic_order": "none"}, "notes_on_the_results": {"notes": ["By Löwdin's projections, Te1's p orbital along the axis of Vzz holds 1.50 electrons, and the two across it 1.32 each on average; Te2's p orbital along the axis of Vzz holds 1.50 electrons, and the two across it 1.33 each on average. These counts move charge from anions to cations, so they compare only between sites with like neighbours, and to about 0.03 electron. In our tests an imbalance of under 0.2 electron followed the gradient poorly.", "The remaining notes are on the crystal's structure and ground state.", "The crystal lies 35 meV per atom above another structure of this formula, one from the Materials Project in space group Pmn2_1."]}, "run_times": {"this_property": ["r²SCAN+rVV10 single point with electric field gradients (3 atoms, 578 k-points): 9 s on 4 vCPUs (AMD EPYC).", "r²SCAN+rVV10 single point (3 atoms, 578 k-points): 11 s on 4 vCPUs (AMD EPYC).", "Together these used 80 vCPU-seconds."]}}